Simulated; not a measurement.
{"fragment": "SiBr3N(CH3)2", "formula": "SiC2H6NBr3", "face": "ZrSi₂(021)", "about": "Part of a network of reactions for the thermal atomic layer deposition of ZrSi2 on itself. The slab was cut from the crystal at rev-vdW-DF2's lattice (a = 3.698, b = 14.789, c = 3.674 Å), and is 8.9 Å thick, with its lowest 56% of atoms held and Si outermost. In rev-vdW-DF2 it had the lowest surface energy, by only 2.8%, of 36 endings of 9 low-index faces that aren't polar, each in its smallest cell, at chemical potentials midway between those of the film's equilibria with its two neighbouring solids. In rev-vdW-DF2's tests of this slab with Cl, CO and an adatom, a finer k-mesh than the energies' moved an energy of adsorption by up to 0.02 eV (1.3%), a wider cell (where the site was the same) by 0.03 eV (2.3%), and more held layers by 0.10 eV (7.1%), where the percentages are of those energies' mean size. By rev-vdW-DF2's static energies this ending would take up more Si even at the film's Si-poor limit, so a lone fragment here binds to a face that would probably be partly covered.", "method": "Plane-wave PAW DFT. rev-vdW-DF2 made the structures and vibrations, from starts that learned potentials proposed, and r²SCAN+rVV10, optB88-vdW and RPBE are single points on those structures. optB88-vdW is close kin to rev-vdW-DF2, so their agreement shows little, and RPBE has no dispersion, so it binds large fragments too weakly. A star marks what is adsorbed. Each fragment is alone in its cell on a clean face, where a film that grows is crowded and rough. Energies are electronic, with no zero-point energy unless they say so. The slab is Zr18Si36, with its lowest 30 atoms held, in a cell of 0.92 nm² by 27.5 Å, with a dipole correction. Its k-mesh is 2×2 shifted for structures and 3×3 for energies, which are extrapolated from a Gaussian smearing of 0.2 eV. Each energy had a search for lower electronic states. rev-vdW-DF2's also tested for a magnet, and the other methods have spin only where it found one. Free molecules and solids were relaxed in rev-vdW-DF2 too, in cells and meshes of their own, and each method has one cutoff for them and the slab. Atoms count as bonded within 1.22 times the sum of their covalent radii plus 0.1 Å, and hollows of different stacking aren't told apart. Wavenumbers are with the slab held still, so by the reduced mass the stretch of a bond to one of its atoms is too low, by up to about half where that atom is much the lighter.", "search": "The learned potential PET-MAD relaxed 112 starts, which were made by bringing the free molecule down onto the face, so a form that lies behind a barrier isn't among them. It then tried 96 changes to the lowest. Another learned potential relaxed 144 more starts. DFT relaxed 4 of the proposed structures.", "known_errors": ["Against 9 binding energies of H, O and small molecules on Ru, Rh and Ir, derived from measurements, the mean absolute error was 0.33 eV (29% of the mean size) in rev-vdW-DF2, 0.49 (43%) in r²SCAN+rVV10, 0.33 (29%) in optB88-vdW and 0.29 (25%) in RPBE. In rev-vdW-DF2, all of them were too strong. RPBE's error is mostly that of NH₃ and two alkanes, which it binds too weakly or not at all. In rev-vdW-DF2, 7 differences between them of over 0.2 eV (0.61 on average) were 25% off, and 100% had the right sign. So rev-vdW-DF2 missed our pass mark (0.2 eV and 25%, with differences under 50% off and 85% right in sign). Trends between faces are barely tested. No measured case had a halogen, a precursor or a large ligand, or was on Mo or a compound.", "A random 75 early fragments were searched again, about three times as hard and from another seed. In rev-vdW-DF2 that found a state over 0.1 eV lower (3% of a mean formation energy) in 6 of them, by at most 0.8 eV. The larger ones among them had had about 50 to 65 starts on PET-MAD, where later ones have 112."], "adsorption_energy_eV": {"reaction": "SiBr3N(CH3)2(g) → SiBr3N(CH3)2*", "rev-vdW-DF2": -0.77, "r²SCAN+rVV10": -0.79, "optB88-vdW": -0.91, "RPBE": 0.38, "range": "1.29 eV, 181% of their mean size (0.14 eV without RPBE)", "signs": "differ, but only by RPBE's"}, "formation_energy_eV": {"reaction": "2 CH4(g) + NH3(g) + SiH4(g) + 3 HBr(g) → SiBr3N(CH3)2* + 6 H2(g)", "rev-vdW-DF2": -1.72, "r²SCAN+rVV10": -1.64, "optB88-vdW": -1.99, "RPBE": 0.31, "range": "2.30 eV, 163% of their mean size (0.35 eV without RPBE)", "signs": "differ, but only by RPBE's"}, "desorption": {"about": "Whole, by detailed balance with an ideal gas, assuming that every collision sticks with no barrier, on 15 sites a nm². It may react sooner. The adsorbate's atoms vibrate harmonically on a rigid slab, with imaginary modes and those under 50 cm⁻¹ raised to that, which understates the entropy of what is loosely bound.", "°C": [200, 300, 400], "rev-vdW-DF2_zero_point_change_on_adsorbing_eV": 0.02, "free_energy_of_adsorption_at_10_Pa_eV": {"rev-vdW-DF2": [0.66, 0.94, 1.22], "r²SCAN+rVV10": [0.64, 0.93, 1.21], "optB88-vdW": [0.52, 0.8, 1.09]}, "log10_rate_constant_per_s": {"rev-vdW-DF2": [10.7, 11.9, 12.8], "r²SCAN+rVV10": [10.5, 11.8, 12.7], "optB88-vdW": [9.2, 10.7, 11.7], "range": [1.5, 1.2, 1.1]}, "unbound_at_this_structure_or_too_weakly_bound_for_a_rate_in": ["RPBE"]}, "in_rev-vdW-DF2": {"bonded": "no bond to the slab", "bonds_to_the_slab_Å": "none, and the nearest contact is 2.85 Å", "own_bonds_Å": {"C1–N5": 1.47, "N5–C6": 1.47, "N5–Si10": 1.72, "Si10–Br11": 2.22, "Si10–Br12": 2.23, "Si10–Br13": 2.22}, "bader_charge_e": -0.03, "bader_charges_e": {"C1": 0.31, "N5": -1.45, "C6": 0.31, "Si10": 2.65, "Br11": -0.66, "Br12": -0.65, "Br13": -0.66}, "work_function_eV": {"clean": 4.95, "with_it": 4.43}, "largest_move_of_a_slab_atom_Å": 0.04, "wavenumbers_cm-1": "14 15 28 29 39 40 92 99 124 129 139 150 214 215 255 283 325 396 463 481 668 951 1039 1071 1120 1125 1247 1389 1414 1419 1434 1437 1456 2888 2893 2939 2943 3029 3030", "poses_and_their_eV_above_it_on_the_structures_mesh": [["no bond to the slab", 0.0], ["Br to 1 Zr", 0.03], ["no bond to the slab", 0.04]], "structure_Å": "C1 0.00 0.00 3.00; H2 0.67 -0.44 2.24; H3 -1.00 -0.42 2.84; H4 0.36 -0.29 4.00; N5 -0.01 1.46 2.84; C6 1.34 2.02 2.99; H7 1.76 1.80 3.99; H8 2.01 1.57 2.23; H9 1.33 3.11 2.83; Si10 -1.36 2.36 3.41; Br11 -3.23 1.42 2.66; Br12 -1.45 2.43 5.64; Br13 -1.22 4.45 2.65"}, "run_times": ["a search for a fragment's poses with the learned potential PET-MAD (67 atoms): 498 s on 16 vCPUs (AMD EPYC).", "relaxations with a learned potential, and not DFT (67 atoms): 31 s on one shared H100.", "rev-vdW-DF2 relaxation of a slab, 5 runs (54 to 67 atoms): 18 to 273 s each on 16 vCPUs (AMD EPYC, Intel Xeon).", "rev-vdW-DF2 single point on a slab, with a search for lower electronic states, 4 runs (54 to 67 atoms): 10 to 330 s each on 16 vCPUs (AMD EPYC, Intel Xeon).", "r²SCAN+rVV10 single point on a slab, with a search for lower electronic states, 2 runs (54 to 67 atoms): 143 to 227 s each on 16 vCPUs (Intel Xeon).", "optB88-vdW single point on a slab, with a search for lower electronic states, 2 runs (54 to 67 atoms): 27 to 75 s each on 16 vCPUs (AMD EPYC, Intel Xeon).", "RPBE single point on a slab, with a search for lower electronic states, 2 runs (54 to 67 atoms): 26 to 42 s each on 16 vCPUs (AMD EPYC, Intel Xeon).", "rev-vdW-DF2 force constants of an adsorbate by finite differences in the DFT code, 3 runs (67 atoms): 159 to 567 s each on 16 vCPUs (AMD EPYC, Intel Xeon)."]}